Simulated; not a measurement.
{"material": "amorphous As₃₈Ge₃₂Te₃₀", "nominal_atomic_percent": {"As": 38.0, "Ge": 32.0, "Te": 30.0}, "how_its_cells_were_made": "A learned potential (a NEP) cooled 6 melts of about 100 atoms (starting temperature 1200 K) at 0.7 K/ps, under 0.3 GPa, and another, PET-MAD, annealed them. VASP, in r²SCAN+rVV10 without spin, then relaxed each glass's atoms and volume at 0 K. The melts were cooled under a load, which was chosen to bring six trial glasses near their measured densities. So fast a quench leaves more disorder than a real glass has, and the composition may really crystallise or unmix.", "cell": "Number 4 of 6. One cell's values scatter about the glass's.", "atoms_in_the_cell": {"As": 38, "Ge": 32, "Te": 30}, "structure": {"method": "A learned potential's quench, last relaxed in r²SCAN+rVV10 by our DFT code.", "cubic_cell_side_angstrom": 14.295, "positions_angstrom": {"As": [[8.19, 13.55, 12.66], [7.8, 9.0, 5.36], [2.1, 6.69, 2.39], [11.86, 6.82, 6.7], [2.15, 4.47, 0.08], [5.66, 0.12, 0.92], [8.88, 7.62, 8.58], [8.96, 9.59, 0.14], [13.17, 13.87, 0.04], [14.22, 1.99, 11.99], [12.09, 8.71, 12.52], [7.46, 2.32, 6.01], [14.26, 7.69, 1.65], [12.9, 5.71, 2.27], [9.54, 3.62, 6.38], [11.17, 6.82, 9.07], [12.75, 11.16, 6.73], [11.45, 1.23, 0.66], [9.07, 13.29, 10.29], [0.03, 6.6, 6.92], [9.13, 9.77, 7.33], [12.33, 11.74, 0.96], [5.49, 2.27, 14.01], [12.74, 3.02, 13.7], [5.55, 11.19, 0.4], [9.0, 5.33, 4.68], [4.58, 1.51, 7.91], [3.11, 7.88, 13.01], [2.36, 13.45, 1.25], [2.11, 4.39, 9.38], [3.85, 7.82, 1.07], [13.41, 8.99, 3.56], [2.1, 2.33, 13.09], [6.61, 8.95, 14.25], [9.66, 8.09, 12.55], [0.19, 4.86, 5.2], [5.19, 4.81, 2.96], [8.61, 2.41, 2.54]], "Ge": [[6.44, 3.31, 8.13], [0.66, 10.17, 7.21], [0.24, 0.01, 2.03], [7.53, 3.3, 0.52], [3.74, 0.87, 2.26], [2.46, 2.7, 7.65], [4.44, 10.34, 6.31], [14.27, 3.94, 10.43], [10.71, 11.82, 3.7], [12.36, 8.8, 10.05], [3.94, 3.21, 1.42], [7.17, 3.76, 4.04], [0.69, 8.48, 5.43], [2.43, 11.01, 10.9], [7.39, 13.25, 6.77], [6.22, 13.77, 4.67], [12.93, 12.46, 11.12], [11.27, 9.16, 6.24], [3.35, 10.23, 1.15], [7.4, 0.29, 2.63], [6.56, 6.13, 9.81], [0.06, 11.03, 2.46], [11.88, 11.1, 12.95], [11.53, 4.96, 12.51], [3.34, 3.26, 11.17], [9.99, 0.9, 13.01], [13.31, 3.04, 6.48], [2.53, 11.64, 3.08], [14.26, 3.98, 1.11], [5.18, 9.12, 12.2], [7.95, 6.74, 6.4], [9.41, 11.41, 12.84]], "Te": [[1.58, 10.13, 13.36], [10.05, 8.95, 3.92], [3.06, 8.1, 4.48], [0.68, 8.87, 9.54], [8.7, 9.87, 10.82], [8.08, 0.77, 8.63], [2.68, 4.31, 5.6], [9.19, 12.93, 1.75], [5.14, 8.43, 9.73], [11.35, 0.37, 10.71], [4.3, 0.97, 10.42], [10.9, 5.98, 0.6], [5.56, 5.84, 7.23], [5.01, 5.06, 11.98], [14.08, 5.98, 12.03], [12.23, 3.68, 8.77], [13.48, 13.03, 4.04], [0.37, 2.34, 3.09], [4.96, 11.77, 12.15], [6.9, 5.73, 1.24], [1.02, 13.31, 10.7], [2.46, 12.01, 7.06], [8.82, 3.18, 12.48], [6.21, 11.39, 8.12], [4.0, 0.78, 4.84], [5.46, 11.35, 3.95], [11.36, 2.45, 4.85], [9.87, 12.98, 5.99], [11.56, 11.16, 9.12], [0.56, 1.03, 7.0]]}}, "density": {"method": "The volume that VASP's r²SCAN+rVV10 gave after the learned potential's quench.", "known_error": "It was about 4% under the measured density in 32 chalcogenide glasses and films.", "g_per_cm3": 5.12}, "thermal_conductivity": {"method": "Calculated by the harmonic theory of Allen and Feldman, in r²SCAN+rVV10 without spin, by our plane-wave PAW DFT code. That relaxed the cell's atoms again at its volume, to 0.003 eV/Å, and found its force constants by perturbation theory, at 300 eV and Γ. They were interpolated to 4×4×4 wavevectors, with the long-ranged forces of the Born charges. A mode's diffusivity sums its couplings to the others by the heat flux, and we gave that sum's delta function a Gaussian's standard deviation of 0.42 meV, which is four spacings of the lower half of the modes. The modes have Bose–Einstein statistics, and the structure is frozen at every temperature. Anharmonicity, the long free paths of sound waves, any electrons' heat and a film's interfaces are left out.", "known_error": "It usually reads low, and it failed its check on changes. For about 35 chalcogenide glasses and films at room temperature, it gave a median of about 0.75 of the measured value, and 0.6 to 1.15 for eight in ten. Most bulk selenides read about 0.7, as did Ge₂Sb₂Te₅, the best-measured film, while one laboratory's films and two Te-rich glasses mostly read high. It followed the changes among bulk Ge–Ga–Se glasses, but among like tellurides it did worse than assuming none. Other temperatures are unchecked, and many such glasses soften or crystallise below 600 K.", "at_300_k_w_per_m_k": 0.154, "along_x_y_and_z_at_300_k_w_per_m_k": [0.166, 0.145, 0.151], "by_temperature_w_per_m_k": {"100 K": 0.139, "150 K": 0.148, "200 K": 0.151, "250 K": 0.153, "300 K": 0.154, "400 K": 0.155, "500 K": 0.156, "600 K": 0.156}}, "dielectric_response": {"method": "Perturbation theory in r²SCAN+rVV10 by our DFT code, on one shifted k-point, with the ions' part from the harmonic modes at Γ. One soft mode can dominate that part in a cell.", "known_error": "These weren't checked against measurements, and defect levels in a quenched cell's gap can inflate them. In 99 chalcogenide cells the electronic constant was a median 6% above that of a method in VASP, and the static one 9%. In this cell, the program warned that the k-points may be too few for this response.", "electronic_dielectric_constant": 16.1, "static_dielectric_constant": 22.2, "mean_born_charges_e": {"As": -0.28, "Ge": 1.74, "Te": -1.5}}, "run_times": ["r²SCAN+rVV10 relaxation, perturbation theory with a field and Allen–Feldman sums in our DFT code (100 atoms): 1,085 s on 16 vCPUs (AMD EPYC)."]}